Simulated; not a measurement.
{"material": "amorphous SiO₂/largely crystalline HfO₂ with an oxide layer of 75% Sr and 25% Ti", "family": "dipole layers between amorphous silica and largely crystalline hafnia", "design": {"dopant": "Ti", "codopant": "Sr", "share": 75}, "added_cations_1e14_per_cm2": {"Sr": 5.44, "Ti": 1.81}, "method": "Learned potentials made this structure. NEP89 quenched the two films, and PET-MAD relaxed them, and then, with every mass set to 25 u, melted the middle of the stack at 5000 K, held it at 3200 K for 4.5 ps, cooled it to 1400 K in 9 ps and then to 100 K, and relaxed it. r²SCAN at 500 eV (PAW, Γ point, dipole correction) then relaxed it for up to 12 steps, towards 0.12 eV/Å. Atoms tagged 0 stayed where the potentials put them, and those tagged 2 moved as one body. The undoped stacks' and crystalline oxides' values were calculated beforehand in the DFT code, with the same PAW files. A threshold shift is the vacuum step of a blank, which is the same stack with a layer of HfO₂, less this stack's.", "check_against_measurements": "This method missed its check: for six elements, differences between mean shifts were 0.32 V off, where 0.25 was allowed and predicting no change gives 0.44. That supports a large change's direction, and not its size. The other quantities are unchecked. Measured with Sr alone, in other stacks: the most negative of five caps of unknown dose (Kirsch et al., Applied Physics Letters, 2008), whose shifts were 0.25 to 0.6 V in size (Sivasubramani et al., VLSI Symposium 2007). Measured with Ti alone, in other stacks: about +0.25 V for 1 nm of its oxide (Maeng et al., Applied Physics Letters 96, 082905, 2010).", "limits": "There is no silicon channel, gate metal or fixed charge, and the layer was put at the interface by hand. The potentials have no explicit long-range electrostatics. PET-MAD's energies favour large dipoles more than r²SCAN's do, so it probably exaggerates differences between layers. The slab's free faces can set its gap. The melt's height is fixed by an assumed volume for each oxide, which the added thickness mostly repeats.", "note": "This is one small glass. Its step scatters from glass to glass by 0.6 to 1.2 V, depending on the layer, so only the mean of many is a prediction. A state's shares are as the DFT code divides it among the atoms, and another division would give other shares.", "zero_of_the_shifts": "The blank only adds HfO₂ to HfO₂, which should shift nothing, yet its vacuum step lies 0.26 ± 0.05 V from that of the stack with no layer, for an unknown cause. So the zero of these shifts is unsure by about that much, and those from the blank were mostly more negative than the measured ones.", "threshold_shift_of_all_cells_V": {"mean": -0.927, "standard_error": 0.08, "cells": 128, "mean_from_the_stack_with_no_layer": -0.662}, "r2SCAN": {"vacuum_step_hafnia_less_silica_eV": -0.183, "slab_gap_eV": 3.984, "highest_filled_state_shares": {"Si": 0.02, "O": 0.95, "Hf": 0.0, "Sr": 0.02, "Ti": 0.01}, "lowest_empty_state_shares": {"Si": 0.01, "O": 0.21, "Hf": 0.02, "Sr": 0.01, "Ti": 0.75}, "threshold_shift_V": -0.438, "largest_force_left_eV_per_angstrom": 0.112, "dopants": {"Sr": {"effective_coordination_number": 5.4, "oxygen_bond_angstrom": 2.563, "share_of_its_oxygens_on_Si": 0.68, "share_of_its_oxygens_on_Hf": 0.36}, "Ti": {"effective_coordination_number": 4.33, "oxygen_bond_angstrom": 1.87, "share_of_its_oxygens_on_Si": 0.6, "share_of_its_oxygens_on_Hf": 0.4}}, "Si_O_Si_bridges": 40, "oxygens_on_one_Si": 16, "O_O_bonds": 0}, "structure_from_the_learned_potentials": {"cell_angstrom": [10.5, 10.5, 29.0], "elements": "Si O O Si Si O O O O Si O O O Si O Si O Si O O O O Si O Si Si Si Si O O Si O O O Si Si Si Si O O O O Si O O O Si O O O O O O O O Si O O O O O O O O O Si O Si O Si O Si O O O Hf O O Hf O Hf Hf Hf O O Hf Hf O Hf O O O Hf O Hf O O O O O Hf Hf O O Hf O Hf O O O O O O Hf Hf O O Hf O O O O O Hf O Hf O O O Hf O Hf O O O Hf Hf O O Hf O O O O O O O Sr Sr O Ti O O O Ti Sr Sr O O Sr Sr O", "tags": "011110101110101011011100011100110011010010000101001111111101111000100001212211212121211222211211112122212211112111122122121122222212211212112121111111111111111111", "positions_angstrom": [[6.169, 8.598, 8.45], [0.381, 10.488, 11.815], [9.565, 3.02, 9.806], [9.612, 9.95, 10.948], [5.963, 5.412, 14.929], [3.147, 6.063, 6.69], [2.192, 5.23, 11.366], [7.966, 6.501, 5.947], [5.318, 8.448, 9.854], [7.297, 0.265, 12.614], [8.787, 3.215, 14.379], [3.481, 0.656, 8.11], [5.572, 4.356, 13.664], [1.668, 5.991, 7.381], [5.987, 10.075, 11.912], [1.436, 3.488, 6.081], [8.582, 4.668, 12.088], [0.983, 10.336, 13.366], [7.749, 8.847, 8.641], [9.123, 9.498, 16.566], [5.323, 1.44, 10.035], [1.824, 7.785, 11.193], [9.06, 3.06, 6.427], [9.16, 4.525, 7.072], [2.323, 1.757, 8.298], [9.097, 6.146, 11.649], [4.382, 3.238, 13.568], [1.443, 6.396, 10.448], [2.502, 4.258, 5.068], [5.231, 5.897, 5.29], [8.717, 7.761, 9.41], [10.398, 6.01, 10.64], [0.892, 1.212, 8.82], [1.892, 6.64, 8.86], [4.814, 9.295, 11.187], [0.542, 5.842, 16.49], [6.396, 6.218, 6.434], [2.672, 7.975, 12.556], [6.425, 4.864, 7.372], [9.197, 1.808, 7.46], [7.183, 0.098, 14.198], [5.918, 7.503, 7.29], [6.14, 3.351, 6.795], [2.119, 2.193, 6.746], [5.834, 2.175, 7.864], [2.906, 2.396, 9.764], [3.899, 4.96, 5.718], [3.609, 10.476, 11.019], [10.445, 3.09, 5.487], [4.702, 3.563, 6.046], [2.474, 6.661, 13.519], [1.303, 1.324, 13.812], [9.326, 6.877, 13.044], [0.522, 4.723, 13.5], [4.222, 8.146, 12.153], [3.896, 1.592, 10.838], [2.963, 4.046, 13.689], [9.158, 0.521, 9.827], [7.493, 2.953, 5.912], [4.517, 2.182, 14.743], [8.013, 6.872, 10.592], [9.913, 8.604, 10.098], [10.426, 9.581, 14.348], [9.209, 6.753, 8.278], [0.376, 6.528, 6.46], [5.028, 0.92, 8.529], [8.448, 9.684, 12.044], [9.854, 1.72, 8.943], [5.696, 10.062, 8.029], [9.309, 6.097, 6.83], [1.32, 4.409, 7.441], [1.99, 5.157, 13.019], [7.355, 10.142, 22.114], [7.23, 8.715, 18.404], [2.101, 2.407, 23.88], [5.605, 3.778, 22.404], [7.387, 5.903, 18.219], [0.753, 7.301, 15.826], [3.857, 6.362, 23.507], [2.11, 8.768, 20.235], [2.105, 3.777, 22.406], [5.575, 10.009, 18.734], [9.104, 9.029, 22.407], [5.6, 0.968, 20.12], [5.607, 5.217, 23.93], [7.325, 2.131, 19.75], [0.369, 7.394, 19.812], [7.353, 7.617, 21.923], [0.357, 6.364, 23.507], [0.352, 7.616, 21.922], [9.104, 7.658, 23.88], [5.527, 8.749, 20.313], [2.111, 10.051, 18.564], [5.606, 10.467, 23.93], [2.192, 4.714, 18.593], [3.763, 3.413, 18.21], [9.144, 8.745, 20.218], [9.059, 3.531, 20.215], [2.102, 7.657, 23.882], [2.108, 1.018, 20.005], [2.104, 9.028, 22.408], [7.356, 6.363, 23.506], [3.849, 7.616, 21.924], [9.016, 1.004, 19.996], [0.355, 1.114, 23.504], [0.355, 10.141, 22.116], [0.314, 2.087, 19.785], [5.605, 6.224, 19.95], [1.912, 9.963, 16.457], [9.662, 5.105, 16.152], [0.351, 2.365, 21.92], [3.872, 5.969, 18.17], [1.917, 4.988, 16.449], [9.064, 4.713, 18.508], [7.361, 7.28, 19.789], [9.105, 10.467, 23.93], [3.848, 2.365, 21.921], [5.63, 4.77, 18.356], [0.356, 4.893, 22.117], [2.105, 10.466, 23.931], [2.149, 3.509, 20.275], [5.602, 2.408, 23.876], [0.305, 0.673, 18.283], [3.876, 7.332, 19.793], [2.108, 5.215, 23.932], [3.855, 1.114, 23.505], [9.102, 2.408, 23.876], [3.855, 4.892, 22.117], [5.602, 7.658, 23.878], [9.105, 3.779, 22.404], [5.711, 4.554, 16.303], [7.356, 1.115, 23.503], [3.854, 10.141, 22.117], [7.457, 3.384, 18.147], [0.394, 3.49, 18.328], [5.604, 9.029, 22.406], [3.855, 2.122, 19.783], [7.35, 2.368, 21.92], [5.617, 3.516, 20.114], [8.998, 9.995, 18.547], [9.106, 5.217, 23.93], [0.366, 6.024, 18.141], [7.356, 4.894, 22.114], [3.902, 8.674, 18.246], [7.679, 1.724, 12.11], [9.162, 6.2, 19.958], [2.251, 9.296, 13.363], [7.956, 8.298, 14.484], [7.228, 3.332, 10.544], [0.423, 8.671, 18.246], [0.33, 9.115, 16.108], [2.099, 6.229, 19.988], [3.898, 0.696, 18.213], [7.543, 5.726, 14.705], [9.103, 4.886, 14.179], [10.131, 2.594, 12.29], [3.364, 7.342, 16.051], [5.285, 6.849, 14.93], [7.214, 0.706, 18.13], [2.359, 2.188, 15.81], [6.918, 2.108, 15.616], [4.293, 2.54, 12.07]]}, "structure_after_r2SCAN": {"cell_angstrom": [10.5, 10.5, 29.0], "elements": "Si O O Si Si O O O O Si O O O Si O Si O Si O O O O Si O Si Si Si Si O O Si O O O Si Si Si Si O O O O Si O O O Si O O O O O O O O Si O O O O O O O O O Si O Si O Si O Si O O O Hf O O Hf O Hf Hf Hf O O Hf Hf O Hf O O O Hf O Hf O O O O O Hf Hf O O Hf O Hf O O O O O O Hf Hf O O Hf O O O O O Hf O Hf O O O Hf O Hf O O O Hf Hf O O Hf O O O O O O O Sr Sr O Ti O O O Ti Sr Sr O O Sr Sr O", "tags": "011110101110101011011100011100110011010010000101001111111101111000100001212211212121211222211211112122212211112111122122121122222212211212112121111111111111111111", "positions_angstrom": [[6.169, 8.598, 8.45], [0.422, 10.52, 11.706], [9.561, 3.023, 9.797], [9.619, 9.965, 10.909], [5.903, 5.514, 14.749], [3.147, 6.063, 6.69], [2.186, 5.236, 11.327], [7.966, 6.501, 5.947], [5.305, 8.439, 9.835], [7.285, 0.278, 12.564], [8.788, 3.238, 14.322], [3.481, 0.656, 8.11], [5.501, 4.466, 13.486], [1.668, 5.991, 7.381], [5.985, 10.069, 11.864], [1.436, 3.488, 6.081], [8.564, 4.69, 12.036], [1.04, 10.406, 13.248], [7.749, 8.847, 8.641], [9.067, 9.615, 16.365], [5.319, 1.447, 10.027], [1.784, 7.795, 11.163], [9.06, 3.06, 6.427], [9.16, 4.525, 7.072], [2.323, 1.757, 8.298], [9.082, 6.167, 11.608], [4.366, 3.293, 13.493], [1.423, 6.398, 10.429], [2.502, 4.258, 5.068], [5.231, 5.897, 5.29], [8.718, 7.772, 9.398], [10.379, 6.012, 10.603], [0.892, 1.212, 8.82], [1.892, 6.64, 8.86], [4.802, 9.298, 11.157], [0.505, 5.981, 16.296], [6.396, 6.218, 6.434], [2.655, 7.984, 12.502], [6.425, 4.864, 7.372], [9.197, 1.808, 7.46], [7.146, 0.114, 14.142], [5.918, 7.503, 7.29], [6.14, 3.351, 6.795], [2.119, 2.193, 6.746], [5.834, 2.175, 7.864], [2.911, 2.419, 9.736], [3.899, 4.96, 5.718], [3.602, 10.482, 10.987], [10.445, 3.09, 5.487], [4.702, 3.563, 6.046], [2.462, 6.672, 13.466], [1.412, 1.397, 13.642], [9.317, 6.914, 12.988], [0.491, 4.758, 13.422], [4.204, 8.133, 12.096], [3.886, 1.599, 10.813], [2.927, 4.053, 13.647], [9.142, 0.516, 9.784], [7.493, 2.953, 5.912], [4.558, 2.249, 14.664], [7.994, 6.887, 10.565], [9.918, 8.613, 10.07], [10.405, 9.747, 14.198], [9.209, 6.753, 8.278], [0.376, 6.528, 6.46], [5.028, 0.92, 8.529], [8.457, 9.715, 12.003], [9.854, 1.72, 8.943], [5.696, 10.062, 8.029], [9.309, 6.097, 6.83], [1.32, 4.409, 7.441], [1.97, 5.168, 12.976], [7.298, 10.267, 21.876], [7.171, 8.85, 18.166], [2.044, 2.531, 23.641], [5.548, 3.903, 22.166], [7.328, 6.049, 17.986], [0.692, 7.431, 15.616], [3.8, 6.486, 23.269], [2.062, 8.893, 20.008], [2.048, 3.901, 22.168], [5.518, 10.144, 18.494], [9.047, 9.153, 22.168], [5.547, 1.092, 19.882], [5.55, 5.341, 23.692], [7.273, 2.264, 19.524], [0.318, 7.52, 19.592], [7.296, 7.741, 21.684], [0.3, 6.488, 23.269], [0.295, 7.74, 21.684], [9.048, 7.782, 23.642], [5.475, 8.878, 20.072], [2.064, 10.176, 18.356], [5.55, 10.591, 23.691], [2.144, 4.853, 18.38], [3.7, 3.544, 17.987], [9.083, 8.869, 19.979], [9.002, 3.657, 19.979], [2.045, 7.781, 23.644], [2.054, 1.144, 19.774], [2.047, 9.152, 22.17], [7.3, 6.488, 23.268], [3.792, 7.74, 21.685], [8.966, 1.135, 19.758], [0.298, 1.238, 23.266], [0.298, 10.266, 21.878], [0.263, 2.224, 19.545], [5.556, 6.352, 19.73], [1.893, 10.076, 16.252], [9.612, 5.242, 16.008], [0.294, 2.489, 21.682], [3.821, 6.109, 17.96], [1.879, 5.14, 16.241], [9.008, 4.854, 18.281], [7.307, 7.416, 19.555], [9.048, 10.591, 23.692], [3.791, 2.489, 21.682], [5.576, 4.909, 18.154], [0.3, 5.017, 21.879], [2.048, 10.59, 23.692], [2.09, 3.631, 20.04], [5.545, 2.533, 23.637], [0.26, 0.815, 18.038], [3.824, 7.465, 19.571], [2.051, 5.34, 23.693], [3.798, 1.239, 23.267], [9.045, 2.533, 23.638], [3.798, 5.016, 21.878], [5.546, 7.782, 23.64], [9.048, 3.903, 22.166], [5.609, 4.676, 16.113], [7.299, 1.239, 23.265], [3.797, 10.265, 21.878], [7.404, 3.526, 17.922], [0.344, 3.634, 18.102], [5.547, 9.153, 22.167], [3.802, 2.25, 19.554], [7.293, 2.492, 21.681], [5.559, 3.641, 19.885], [8.937, 10.13, 18.33], [9.049, 5.341, 23.692], [0.332, 6.175, 17.934], [7.299, 5.018, 21.876], [3.845, 8.814, 18.023], [7.656, 1.738, 12.051], [9.108, 6.332, 19.726], [2.263, 9.312, 13.312], [7.888, 8.311, 14.427], [7.196, 3.379, 10.528], [0.383, 8.811, 18.028], [0.289, 9.239, 15.943], [2.048, 6.357, 19.779], [3.837, 0.843, 17.973], [7.496, 5.753, 14.562], [9.064, 4.914, 14.089], [10.11, 2.608, 12.253], [3.349, 7.497, 15.871], [5.285, 6.981, 14.726], [7.165, 0.846, 17.897], [2.401, 2.212, 15.734], [6.92, 2.14, 15.533], [4.268, 2.567, 12.019]]}, "run_times": ["melt and quench of 2 cells with the learned potential PET-MAD, 64 runs (162 atoms): 2,042 to 5,028 s each on 4 vCPUs (AMD EPYC, Intel Xeon).", "r²SCAN relaxation, 128 runs (162 atoms): 118 to 1,230 s each on 16 vCPUs (AMD EPYC, Intel Xeon).", "HSE06 single point, 4 runs (162 atoms): 370 to 527 s each on 16 vCPUs (AMD EPYC)."]}